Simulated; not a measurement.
{"formula": "Ag3Br2Cl3", "space_group": "Cm", "property": "relaxed structure and formation energy", "method": {"name": "r²SCAN+rVV10", "program": "dft"}, "notes": ["The hull is built from a list of measured and predicted phases of these elements, in the same method. Most of those were relaxed by a learned potential and then loosely by DFT, which in a few left the potential's cell as it was.", "In our tests the cohesive energies of 22 transition metals missed by 0.4 eV per atom on average, and a compound carries its elements' errors in proportion.", "A label such as Ag1 counts that element's sites, in the structure's order.", "The formation energy is relative to fcc Ag, solid Br₂ and Cl₂ molecules."], "caution": "Some of these results are doubtful; see the notes after them.", "structure": {"cell": {"a": 11.3, "b": 6.051, "c": 12.069, "beta": 91.05}, "sites": [["Ag", "2a", 0, 0, 0], ["Ag", "2a", -0.0019, 0, 0.6176], ["Ag", "2a", 0.0598, 0, 0.3077], ["Ag", "2a", 0.6103, 0, 0.8079], ["Ag", "2a", 0.6584, 0, 0.5007], ["Ag", "2a", 0.6694, 0, 0.1132], ["Br", "2a", 0.1933, 0, 0.1288], ["Br", "2a", 0.4717, 0, 0.6275], ["Br", "2a", 0.477, 0, 0.9842], ["Br", "2a", 0.8758, 0, 0.4328], ["Cl", "2a", 0.0805, 0, 0.8096], ["Cl", "2a", 0.1757, 0, 0.4876], ["Cl", "2a", 0.5859, 0, 0.3061], ["Cl", "2a", 0.7841, 0, 0.935], ["Cl", "2a", 0.7762, 0, 0.6765], ["Cl", "2a", 0.8888, 0, 0.1764]], "relaxed_in": "r²SCAN+rVV10", "before_relaxation": {"source": "a calculated one from the Alexandria database", "space_group": "Cm", "cell": {"a": 13.762, "b": 5.279, "c": 15.206, "beta": 111.48}, "sites": [["Ag", "2a", 0, 0, 0], ["Ag", "2a", 0.011, 0, 0.5837], ["Ag", "2a", 0.0404, 0, 0.321], ["Ag", "2a", 0.6943, 0, 0.7414], ["Ag", "2a", 0.7097, 0, 0.4835], ["Ag", "2a", 0.7335, 0, 0.0613], ["Br", "2a", 0.205, 0, 0.0633], ["Br", "2a", 0.5227, 0, 0.5848], ["Br", "2a", 0.5275, 0, 0.9989], ["Br", "2a", 0.8886, 0, 0.4125], ["Cl", "2a", 0.1527, 0, 0.7384], ["Cl", "2a", 0.1929, 0, 0.4761], ["Cl", "2a", 0.5746, 0, 0.3253], ["Cl", "2a", 0.8079, 0, 0.9102], ["Cl", "2a", 0.828, 0, 0.6455], ["Cl", "2a", 0.9259, 0, 0.154]]}}, "values": {"formation_energy_eV_per_atom": -0.484, "energy_above_hull_meV_per_atom": 37, "cohesive_energy_eV_per_atom": 2.54, "band_gap_eV": 0.15, "gap_is_direct": false, "least_direct_gap_eV": 0.27, "density_g_per_cm3": 4.75, "volume_Å3_per_atom": 25.79, "magnetic_order": "none", "dimensions_of_bonding": 3, "is_polar": true, "nearest_neighbours_Å": {"Ag–Cl": 2.47, "Ag–Br": 2.59}, "neighbours": {"Ag1": "3 Cl (2 at 2.49 and 1 at 2.55 Å) and 3 Br (1 at 2.66 and 2 at 3.04 Å) [AgCl₃Br₃ octahedron, uneven bonds, angles 77 to 103°]", "Ag2 and Ag6": "3 Cl at 2.48 to 2.62 Å and 3 Br (1 at 2.60 to 2.65 and 2 at 3.04 Å) [AgCl₃Br₃ octahedron, uneven bonds, angles 75 to 107°]", "Ag3, Ag4 and Ag5": "4 Cl (2 at 2.47 to 2.51 and 2 at 3.04 Å) and 2 Br at 2.59 to 2.66 Å", "Br1, Br2 and Br3": "4 Ag (2 at 2.63 to 2.66 and 2 at 3.04 Å, the nearest two 90 to 91° apart)", "Br4": "3 Ag (1 at 2.59 and 2 at 2.60 Å)", "Cl1, Cl2 and Cl3": "4 Ag (2 at 2.47 to 2.57 and 2 at 3.04 Å, the nearest two 97 to 139° apart)", "Cl4, Cl5 and Cl6": "3 Ag at 2.47 to 2.62 Å"}, "shortest_distances_of_other_pairs_Å": {"Ag–Ag": 3.73}, "lowest_mixture_of_other_formulas": [{"formula": "Ag3Cl4", "space_group": "P-1", "share_of_atoms": 0.438, "formation_energy_eV_per_atom": -0.66, "structure_is_by_analogy": true}, {"formula": "Ag3Br2Cl2", "space_group": "P-1", "share_of_atoms": 0.438, "formation_energy_eV_per_atom": -0.531, "structure_is_from": "OQMD"}, {"formula": "Br2", "share_of_atoms": 0.125}], "energy_above_that_mixture_meV_per_atom": 37}, "notes_on_the_results": {"notes": ["DFT reaches this structure both by itself and after a learned potential has taken the relaxation's first steps. No distortion of lower symmetry was looked for, except any that an order of spins or orbitals brings, so the crystal may be unstable against one.", "With a gap as narrow as this crystal's, r²SCAN+rVV10 can put the wrong valley lowest, as it does in Ge.", "The crystal's relaxation moved far from the starting structure.", "Through their 3 Br and 3 Cl, Ag1, Ag2 and Ag6 each share edges with 6 Ag, and corners with 4 Ag (Ag–Cl/Br–Ag 137 to 168°). Through their 2 Br and 4 Cl, Ag3 to Ag5 each share edges with 6 Ag, and corners with 4 Ag (Ag–Cl/Br–Ag 139 to 170°).", "Another structure of this formula, one from Alexandria in space group Cm too but with its atoms arranged differently, lies 9 meV per atom below the crystal. That structure has a formation energy of −0.493 eV per atom and 24.3 Å³ per atom, and is listed with 16 atoms in its primitive cell. On its own mesh of k-points, that structure's gap is zero in r²SCAN+rVV10.", "No lower state came from starting with parallel or opposed spins.", "The band gap is indirect, from a point near k = (0.04, 0.52, −0.05) to a point near k = (0.98, 0.01, −0.46). The least direct gap lies at a point near k = (0, 0.53, 0.44). Here k is in the reciprocal axes of the conventional cell.", "In r²SCAN+rVV10, a gap as narrow as this crystal's is often half the real one, or less."], "on_the_method": {"known_error": "On compounds with a large volume per atom in our tests, it missed measured formation enthalpies by 0.06 eV per atom and volumes by 1.7% on average. Its competing phases and elements may have used any of our builds. Put on one zero, their energies agreed within 0.13 meV per atom in nine of ten, but about one magnetic run in fifty ended in another state."}}, "run_times": {"relaxation_and_ground_state": ["The learned potential PET-MAD, first guess at the structure, which DFT may not use (16 atoms): 16 s on 4 vCPUs (Intel Xeon).", "r²SCAN+rVV10 single point, 7 runs (16 atoms): from 13 s (128 k-points) to 50 s (24 k-points, spin-polarised) on 16 vCPUs, summing to 2.6 min.", "r²SCAN+rVV10 single point (16 atoms, 30 k-points, light settings): 22 s on 4 vCPUs (Intel Xeon).", "r²SCAN+rVV10 relaxation, 5 runs (16 atoms): from 10 s (24 k-points, 4 steps) to 3.6 min (108 k-points, spin-polarised, 12 steps) on 16 vCPUs, summing to 6.3 min.", "r²SCAN+rVV10 single point with band energies, 6 runs (16 atoms, 60 k-points): from 10 s (bands at 15 k-points) to 33 s (bands at 117 k-points) on 16 vCPUs, summing to 2.0 min.", "Together these used 3.0 vCPU-hours."]}}